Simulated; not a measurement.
{"step": "SiI3OCH3* → CH3O* + SiI3*", "face": "ZrSi₂(021)", "about": "Part of a network of reactions for the thermal atomic layer deposition of ZrSi2 on itself. The slab was cut from the crystal at rev-vdW-DF2's lattice (a = 3.698, b = 14.789, c = 3.674 Å), and is 8.9 Å thick, with its lowest 56% of atoms held and Si outermost. In rev-vdW-DF2 it had the lowest surface energy, by only 2.8%, of 36 endings of 9 low-index faces that aren't polar, each in its smallest cell, at chemical potentials midway between those of the film's equilibria with its two neighbouring solids. In rev-vdW-DF2's tests of this slab with Cl, CO and an adatom, a finer k-mesh than the energies' moved an energy of adsorption by up to 0.02 eV (1.3%), a wider cell (where the site was the same) by 0.03 eV (2.3%), and more held layers by 0.10 eV (7.1%), where the percentages are of those energies' mean size. By rev-vdW-DF2's static energies this ending would take up more Si even at the film's Si-poor limit, so a lone fragment here binds to a face that would probably be partly covered.", "method": "Plane-wave PAW DFT in our DFT code. rev-vdW-DF2 made the structures and vibrations, from starts that learned potentials proposed, and r²SCAN+rVV10, optB88-vdW and RPBE are single points on those structures. optB88-vdW is close kin to rev-vdW-DF2, so their agreement shows little, and RPBE has no dispersion, so it binds large fragments too weakly. A star marks what is adsorbed. Each fragment is alone in its cell on a clean face, where a film that grows is crowded and rough. Energies are electronic, with no zero-point energy unless they say so. The slab is Zr18Si36, with its lowest 30 atoms held, in a cell of 0.92 nm² by 27.5 Å, with a dipole correction. Its k-mesh is 2×2 shifted for structures and 3×3 for energies, which are extrapolated from a Gaussian smearing of 0.2 eV. Each energy had a search for lower electronic states. rev-vdW-DF2's also tested for a magnet, and the other methods have spin only where it found one. Wavenumbers are with the slab held still, so by the reduced mass the stretch of a bond to one of its atoms is too low, by up to about half where that atom is much the lighter. Reactants and products are each at their lowest found, and apart, from runs that aren't among those timed here. For a metal complex that any cycle doses, a whole silane, H2, O2, O3 and N2O, that is only among the forms in which it lands from the gas. Free molecules and solids were relaxed in rev-vdW-DF2 too, in cells and meshes of their own, and each method has one cutoff for them and the slab. Atoms count as bonded within 1.22 times the sum of their covalent radii plus 0.1 Å, and hollows of different stacking aren't told apart.", "search": "The learned potential PET-MAD began 36 scans and 80 guesses with the bonds half made, and refined the lowest. Another learned potential climbed from 32 copies of the lowest tops. DFT tried 4 of the lowest paths, and a lower one may exist. Moves between sites and conformers are taken to be faster than the step. One calculator jumped between all these structures, which is the likely cause of any warning on its trajectory's energy.", "known_errors": ["Against 15 barriers of small molecules on Ru, Rh, Ir and NiAl, derived from measurements (three are those of functionals that match molecular beams, one of them RPBE), the mean absolute error was 0.41 eV (46% of the mean size) in rev-vdW-DF2, 0.50 (55%) in r²SCAN+rVV10, 0.35 (39%) in optB88-vdW and 0.16 (18%) in RPBE. On average rev-vdW-DF2 put the 7 from the gas 0.56 eV (77%) too low, the 5 splittings on the surface 0.29 eV (31%) too low and the 3 recombinations 0.28 eV (22%) too high. In rev-vdW-DF2, 29 differences between them of over 0.2 eV (0.87 on average) were 58% off, and 86% had the right sign. So rev-vdW-DF2 missed our pass mark (0.2 eV and 25%, with differences under 50% off and 85% right in sign). RPBE met it. Trends between faces are barely tested. No measured case had a halogen, a precursor or a large ligand, or was on Mo or a silicide.", "A random 162 steps were searched again on PET-MAD alone, about three times as hard and from another seed. In rev-vdW-DF2 its top was over 0.1 eV lower (about 14% of a typical barrier) in 24, and that much higher in 11. Only 10 of the lower ones were converged saddles that lead to the products, and those were at most 0.5 eV lower.", "As a test of the program alone, VASP made r²SCAN+rVV10 single points on the same structures for 1099 steps of smaller fragments without spin. Its barriers differed from our DFT code's by a mean 0.004 eV (0.6% of their mean size), and by at most 0.03."], "outcome": "On the lowest proposed path DFT couldn't converge this step's saddle, so the barrier is only an estimate, which may be too high or too low. The top is no stationary point: DFT relaxed it with its reacting coordinates held where PET-MAD's path was highest, and with springs on any other bond within the adsorbate that was about to part. Its distances from the slab were held too, as a first relaxation slid away from that point or was otherwise unsound. ", "reaction_energy_eV": {"rev-vdW-DF2": -1.45, "r²SCAN+rVV10": -1.54, "optB88-vdW": -1.36, "RPBE": -0.86, "range": "0.68 eV, 52% of their mean size (0.18 eV without RPBE)", "signs": "agree"}, "in_rev-vdW-DF2": {"apart": {"SiI3OCH3*": "I to 1 Zr", "CH3O*": "O to 1 Si and 1 Zr", "SiI3*": "Si to 1 Si; I to 1 Zr (×2)"}, "at_the_top": {"bonds_to_the_slab_Å": {"I7–Zr(s)": [3.04], "I7–Si(s)": [3.04]}, "own_bonds_Å": {"C1–H2": 1.1, "C1–H3": 1.1, "C1–H4": 1.11, "C1–O5": 1.44, "O5–Si6": 1.69, "Si6–I7": 2.63, "Si6–I8": 2.49, "Si6–I9": 2.47}, "bader_charge_e": -0.24, "bader_charges_e": {"C1": 0.44, "H2": 0.04, "H3": 0.03, "H4": 0.01, "O5": -1.33, "Si6": 1.7, "I7": -0.29, "I8": -0.39, "I9": -0.44}, "work_function_eV": {"clean": 4.95, "with_it": 4.57}, "d_band_centre_of_the_bonded_atoms_when_clean_eV": 1.31, "largest_move_of_a_slab_atom_Å": 0.17, "wavenumbers_cm-1": "9 18 23 34 38 47 52 79 94 97 122 147 179 215 278 363 417 647 988 1123 1141 1410 1424 1434 2886 2982 3024", "structure_Å": "C1 0.00 0.00 2.74; H2 0.06 1.06 2.47; H3 0.30 -0.14 3.79; H4 0.68 -0.58 2.09; O5 -1.37 -0.41 2.55; Si6 -1.95 -1.86 3.19; I7 -0.62 -3.72 1.89; I8 -4.42 -1.67 2.92; I9 -1.34 -2.01 5.57; Zr(s) -1.40 -3.22 -1.00; Si(s) 0.90 -4.80 -0.51"}}, "notes": ["SiI3OCH3* is taken as it lands from the gas, with no full bond from its Si to the slab. A form with one may be much lower, and may be the one in which it lands on another face.", "Past the top further bonds part, to give CH3O* + SiI* + 2 I*, so the path doesn't end at the equation's products, and any backward rate follows only from detailed balance.", "In RPBE the reactant lies above the free molecule at this structure, so that method's rates here mean little."], "run_times": ["a search for a fragment's poses with the learned potential PET-MAD (63 atoms): 577 s on 16 vCPUs (Intel Xeon).", "a search for a step's saddles with the learned potential PET-MAD (63 atoms): 1,571 s on 16 vCPUs (Intel Xeon).", "rev-vdW-DF2 search for a saddle and its ends in our DFT code, with the learned potential PET-MAD choosing the steps (63 atoms): 1,828 s on 16 vCPUs (AMD EPYC).", "rev-vdW-DF2 relaxation of a slab in our DFT code (54 atoms): 18 s on 16 vCPUs (AMD EPYC).", "rev-vdW-DF2 single point on a slab in our DFT code, with a search for lower electronic states, 3 runs (54 to 63 atoms): 10 to 330 s each on 16 vCPUs (AMD EPYC, Intel Xeon).", "r²SCAN+rVV10 single point on a slab in our DFT code, with a search for lower electronic states, 2 runs (54 to 63 atoms): 227 to 233 s each on 16 vCPUs (Intel Xeon).", "optB88-vdW single point on a slab in our DFT code, with a search for lower electronic states, 2 runs (54 to 63 atoms): 66 to 75 s each on 16 vCPUs (Intel Xeon).", "RPBE single point on a slab in our DFT code, with a search for lower electronic states, 2 runs (54 to 63 atoms): 42 to 47 s each on 16 vCPUs (Intel Xeon).", "searches for saddles and their ends with a learned potential, and not DFT (63 atoms): 31 s on one shared H100.", "rev-vdW-DF2 relaxation of a held top in our DFT code, with the learned potential PET-MAD choosing the steps (63 atoms): 53 s on 16 vCPUs (AMD EPYC).", "rev-vdW-DF2 force constants of an adsorbate by finite differences in our DFT code, 2 runs (63 atoms): 160 to 273 s each on 16 vCPUs (AMD EPYC)."]}